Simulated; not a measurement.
{"material": "amorphous Al₀.₆Hf₀.₄O₁.₇ on 4H-SiC", "family": "amorphous insulators on GaN and silicon carbide", "design": {"channel": "4H-SiC", "host": "Al", "guest": "Hf", "share": 0.4, "nitrogen": 0}, "what": "one cell of amorphous Al₀.₆Hf₀.₄O₁.₇", "formula": "Al24Hf16O68", "method": "Quenched from the melt with the learned potential PET-MAD, which also gave the vibrations, and relaxed with its cell in r²SCAN (our DFT code). The gap with vibrations is from one snapshot, so its difference from the gap at rest is noisy. A gap is at Γ. It passes over one filled level for every 20 anions, and up to as many empty ones that are spread over fewer than ten atoms. The optical permittivity is from r²SCAN in VASP.", "check_against_measurements": {"summary": "Barriers for holes were compared with 18 photoemission values from three groups, mostly of simple oxides on GaN. A change of insulator within one group's values was 0.63 eV off, against 1.03 eV for predicting no change, but among the metal oxides alone it was hardly better than predicting no change. Barriers for electrons failed the same check (1.6 eV off, no better than no change), and oxynitrides, the interface's own dipole and the other properties are unchecked.", "properties": {"barrier for holes": {"bar": "missed, with an error in a change of 0.63 eV, where 0.5 was allowed and predicting no change gives 1.03", "least_change_taken_as_resolved": "0.65 eV"}}, "failed": {"barrier for electrons": "an error in a change of 1.63 eV, against a bar of 0.50 and 1.60 for predicting no change"}}, "known_limit": "Against 12 measured cases on GaN and SiC, ten of this method's conduction edges were within about 0.8 eV, as often high as low. MgO's was about 3 eV too low, and that of an oxide of Al and Ti 1.5 eV too high. So a change in the barrier for electrons between insulators was no better than predicting none.", "caveats": ["By our own rule, a cell is partly crystallised if its cations' strongest Bragg peak is over half a perfect crystal's. Glassy ones have 0.15 to 0.4 of it, and some lie between.", "The hybrid's gaps of these glasses can miss those of real films by about 2 eV either way. Silica's is 9.9 eV against a measured 8.9 (Afanas'ev and Stesmans, 2000), and MgO's barriers on GaN are 2.3 eV for holes and 0.1 for electrons, against a measured 1.2 and 2.8 (Supardan and colleagues, 2019)."], "quench_ps": 14.7, "partly_crystallised": false, "density_g_cm3": 6.014, "optical_permittivity_zz": 3.375, "gap_ev": {"r2scan": 4.835, "hse06": 5.924, "dielectric_dependent_pbe0": 7.135, "dielectric_dependent_pbe0_with_vibrations": 6.744}, "cations": {"Al": {"anions_around": 4.542, "median_bond_angstrom": 1.802}, "Hf": {"anions_around": 6.688, "median_bond_angstrom": 2.127}}, "largest_force_left_ev_angstrom": 0.021, "structure_from_learned_potential": {"lattice_angstrom": [[10.849, 0.0, 0.0], [0.0, 10.849, 0.0], [0.0, 0.0, 10.849]], "sites_fractional": [["Al", 0.5387, 0.4618, 0.0996], ["O", 0.5795, 0.9146, 0.8893], ["O", 0.0894, 0.5808, 0.3862], ["Al", 0.6275, 0.827, 0.0221], ["Hf", 0.3074, 0.0044, 0.9258], ["O", 0.8715, 0.5772, 0.1113], ["O", 0.2, 0.622, 0.9608], ["Hf", 0.2727, 0.2277, 0.4832], ["O", 0.9159, 0.0701, 0.3209], ["O", 0.9957, 0.7555, 0.9497], ["O", 0.3925, 0.9983, 0.095], ["O", 0.4319, 0.6173, 0.8444], ["O", 0.1272, 0.9144, 0.2822], ["O", 0.2997, 0.2254, 0.6718], ["Hf", 0.2176, 0.8834, 0.625], ["Al", 0.4311, 0.6397, 0.5179], ["Hf", 0.7384, 0.0097, 0.2723], ["O", 0.6854, 0.1353, 0.9061], ["Al", 0.6541, 0.2488, 0.7888], ["Al", 0.145, 0.1672, 0.7025], ["O", 0.2071, 0.5893, 0.6973], ["Al", 0.3753, 0.6689, 0.9981], ["Al", 0.8502, 0.5854, 0.569], ["Hf", 0.5456, 0.1221, 0.0851], ["O", 0.5993, 0.5411, 0.2237], ["O", 0.2339, 0.1453, 0.3016], ["O", 0.4307, 0.1557, 0.9275], ["Hf", 0.0568, 0.6156, 0.8153], ["O", 0.8805, 0.3064, 0.012], ["O", 0.8614, 0.6041, 0.8155], ["O", 0.1811, 0.517, 0.2004], ["O", 0.0252, 0.462, 0.9228], ["Al", 0.1371, 0.231, 0.2023], ["Al", 0.423, 0.854, 0.1703], ["O", 0.0939, 0.0126, 0.7047], ["Hf", 0.4661, 0.8022, 0.7721], ["O", 0.054, 0.299, 0.748], ["O", 0.6136, 0.9293, 0.1466], ["O", 0.85, 0.5931, 0.4018], ["Hf", 0.6719, 0.5092, 0.3798], ["Al", 0.3355, 0.5188, 0.7584], ["O", 0.6021, 0.9082, 0.6456], ["Al", 0.0048, 0.9934, 0.2089], ["Al", 0.8222, 0.1572, 0.9976], ["Hf", 0.0568, 0.2701, 0.9348], ["Hf", 0.8828, 0.2521, 0.383], ["O", 0.0011, 0.5462, 0.6264], ["Al", 0.2346, 0.4716, 0.0459], ["O", 0.8138, 0.3923, 0.2873], ["O", 0.8991, 0.3541, 0.5263], ["Hf", 0.1891, 0.7305, 0.3035], ["Al", 0.366, 0.2639, 0.8201], ["Al", 0.2564, 0.9912, 0.3443], ["O", 0.3899, 0.5169, 0.0661], ["Al", 0.0427, 0.362, 0.5952], ["O", 0.7315, 0.1456, 0.4249], ["O", 0.9433, 0.1042, 0.9037], ["O", 0.043, 0.3308, 0.2945], ["O", 0.5041, 0.7409, 0.0768], ["O", 0.4505, 0.168, 0.4728], ["O", 0.7625, 0.7566, 0.9795], ["O", 0.2524, 0.018, 0.5034], ["O", 0.7512, 0.3756, 0.7981], ["O", 0.5497, 0.111, 0.2751], ["O", 0.3419, 0.3455, 0.3453], ["O", 0.0862, 0.7916, 0.742], ["O", 0.3464, 0.8147, 0.9154], ["O", 0.8065, 0.74, 0.6135], ["O", 0.516, 0.3005, 0.1458], ["O", 0.8195, 0.9095, 0.7964], ["Hf", 0.9614, 0.5127, 0.265], ["O", 0.5884, 0.3584, 0.4093], ["O", 0.182, 0.317, 0.0705], ["Hf", 0.8237, 0.4738, 0.9532], ["Hf", 0.5952, 0.0683, 0.5138], ["O", 0.1979, 0.1534, 0.8691], ["O", 0.1844, 0.4209, 0.5139], ["O", 0.3203, 0.6057, 0.4035], ["O", 0.6607, 0.128, 0.6799], ["O", 0.7399, 0.1338, 0.1317], ["O", 0.8763, 0.8968, 0.1622], ["O", 0.4461, 0.5201, 0.6332], ["O", 0.5814, 0.6751, 0.4679], ["O", 0.0477, 0.1246, 0.1207], ["O", 0.3609, 0.8686, 0.3205], ["O", 0.6282, 0.6959, 0.7677], ["Al", 0.8946, 0.7446, 0.085], ["Al", 0.1408, 0.5974, 0.5442], ["O", 0.638, 0.4875, 0.9691], ["O", 0.0463, 0.7198, 0.1733], ["O", 0.6718, 0.9123, 0.4215], ["O", 0.7072, 0.511, 0.5961], ["Al", 0.6713, 0.795, 0.5372], ["O", 0.2886, 0.4023, 0.8629], ["Al", 0.6776, 0.9957, 0.7835], ["Al", 0.4937, 0.2673, 0.3195], ["Hf", 0.6063, 0.5055, 0.749], ["Al", 0.2368, 0.4709, 0.352], ["O", 0.0948, 0.2067, 0.5431], ["O", 0.157, 0.7616, 0.4972], ["O", 0.3493, 0.961, 0.7461], ["O", 0.379, 0.7662, 0.6104], ["Al", 0.7808, 0.7457, 0.7949], ["O", 0.1412, 0.9246, 0.9834], ["O", 0.5158, 0.3321, 0.7783], ["Hf", 0.0051, 0.9326, 0.8465], ["Al", 0.1436, 0.7633, 0.0388], ["O", 0.2831, 0.7559, 0.1336]]}, "structure_after_r2scan": {"lattice_angstrom": [[10.982, 0.203, -0.055], [0.203, 10.805, 0.114], [-0.055, 0.114, 10.69]], "sites_fractional": [["Al", 0.5394, 0.4556, 0.104], ["O", 0.5755, 0.9155, 0.8831], ["O", 0.0833, 0.582, 0.3865], ["Al", 0.6275, 0.8291, 0.022], ["Hf", 0.303, 0.0045, 0.9297], ["O", 0.8723, 0.5779, 0.1161], ["O", 0.2019, 0.6233, 0.958], ["Hf", 0.27, 0.2224, 0.4845], ["O", 0.9343, 0.0771, 0.3048], ["O", 0.9935, 0.7547, 0.9457], ["O", 0.3962, 0.9936, 0.102], ["O", 0.4343, 0.6196, 0.8449], ["O", 0.1339, 0.9164, 0.2722], ["O", 0.2895, 0.2225, 0.6749], ["Hf", 0.2086, 0.8827, 0.6269], ["Al", 0.4297, 0.6461, 0.5145], ["Hf", 0.7591, 0.0151, 0.2664], ["O", 0.6788, 0.1339, 0.9055], ["Al", 0.6531, 0.2481, 0.7824], ["Al", 0.137, 0.1676, 0.7063], ["O", 0.2078, 0.5951, 0.6971], ["Al", 0.3801, 0.6706, 0.0008], ["Al", 0.849, 0.57, 0.5696], ["Hf", 0.5467, 0.1167, 0.0868], ["O", 0.5944, 0.5271, 0.234], ["O", 0.2416, 0.1432, 0.2991], ["O", 0.4242, 0.1524, 0.9287], ["Hf", 0.056, 0.6146, 0.8158], ["O", 0.8793, 0.3084, 0.0143], ["O", 0.8615, 0.6018, 0.8137], ["O", 0.19, 0.5205, 0.202], ["O", 0.0252, 0.4636, 0.9298], ["Al", 0.1459, 0.2355, 0.2019], ["Al", 0.4116, 0.845, 0.1757], ["O", 0.0833, 0.0166, 0.7026], ["Hf", 0.4641, 0.8063, 0.7688], ["O", 0.0497, 0.3024, 0.7508], ["O", 0.6356, 0.9421, 0.1345], ["O", 0.84, 0.5917, 0.3996], ["Hf", 0.6743, 0.4879, 0.3888], ["Al", 0.3376, 0.5248, 0.7589], ["O", 0.6, 0.9097, 0.6343], ["Al", 0.0177, 0.9988, 0.1882], ["Al", 0.8138, 0.1649, 0.9939], ["Hf", 0.0555, 0.2696, 0.9435], ["Hf", 0.9083, 0.2417, 0.4046], ["O", 0.0052, 0.5516, 0.6292], ["Al", 0.2402, 0.4738, 0.0465], ["O", 0.8201, 0.3784, 0.3002], ["O", 0.9005, 0.3815, 0.5281], ["Hf", 0.183, 0.7274, 0.3024], ["Al", 0.3682, 0.2662, 0.817], ["Al", 0.2563, 0.9874, 0.3455], ["O", 0.3937, 0.5172, 0.0668], ["Al", 0.044, 0.3739, 0.5995], ["O", 0.7599, 0.1385, 0.4323], ["O", 0.9349, 0.1039, 0.9061], ["O", 0.0512, 0.3308, 0.2968], ["O", 0.5073, 0.7455, 0.0843], ["O", 0.4429, 0.1573, 0.4756], ["O", 0.7615, 0.7542, 0.98], ["O", 0.2382, 0.0199, 0.5036], ["O", 0.7457, 0.3736, 0.8019], ["O", 0.5639, 0.1077, 0.2891], ["O", 0.3421, 0.343, 0.35], ["O", 0.0806, 0.7938, 0.7399], ["O", 0.3486, 0.8159, 0.917], ["O", 0.8016, 0.7306, 0.6094], ["O", 0.5111, 0.2951, 0.1503], ["O", 0.8149, 0.907, 0.7899], ["Hf", 0.9529, 0.5068, 0.2744], ["O", 0.5918, 0.3368, 0.4217], ["O", 0.1894, 0.321, 0.0694], ["Hf", 0.8223, 0.4782, 0.9567], ["Hf", 0.6053, 0.0715, 0.4976], ["O", 0.1877, 0.1486, 0.8724], ["O", 0.1847, 0.4202, 0.5175], ["O", 0.3128, 0.6046, 0.4102], ["O", 0.6593, 0.1291, 0.6732], ["O", 0.7374, 0.1488, 0.1332], ["O", 0.8877, 0.907, 0.1484], ["O", 0.4457, 0.5242, 0.6325], ["O", 0.5763, 0.6773, 0.4633], ["O", 0.0633, 0.1356, 0.1094], ["O", 0.36, 0.8609, 0.3286], ["O", 0.6266, 0.6958, 0.768], ["Al", 0.8959, 0.7466, 0.0822], ["Al", 0.1411, 0.6014, 0.5436], ["O", 0.6383, 0.4873, 0.9756], ["O", 0.0457, 0.7229, 0.1699], ["O", 0.6853, 0.9118, 0.4115], ["O", 0.7016, 0.5086, 0.5967], ["Al", 0.6707, 0.7921, 0.526], ["O", 0.293, 0.4057, 0.8619], ["Al", 0.6723, 0.9942, 0.7756], ["Al", 0.4913, 0.2628, 0.3242], ["Hf", 0.602, 0.5072, 0.7514], ["Al", 0.2366, 0.4699, 0.3551], ["O", 0.0794, 0.2135, 0.5374], ["O", 0.1509, 0.7657, 0.4941], ["O", 0.3378, 0.9631, 0.7465], ["O", 0.3739, 0.7701, 0.6088], ["Al", 0.7782, 0.7436, 0.7853], ["O", 0.1362, 0.9229, 0.9851], ["O", 0.5135, 0.3311, 0.776], ["Hf", 0.9963, 0.9343, 0.8445], ["Al", 0.1416, 0.761, 0.0362], ["O", 0.2823, 0.7518, 0.1334]]}, "run_times": ["r²SCAN and HSE06 on the channel's crystal in our DFT code (8 atoms): 8 s on 16 vCPUs (Intel Xeon).", "melt, quench and vibrations of the glass with PET-MAD, 6 runs (108 atoms): 1,012 to 2,528 s each on 4 vCPUs (AMD EPYC, Intel Xeon).", "r²SCAN relaxation of the glass in our DFT code, 6 runs (108 atoms): 90 to 277 s each on 16 vCPUs (AMD EPYC, Intel Xeon).", "levels of the glass in our DFT code, once with HSE06 and twice with dielectric-dependent PBE0, 6 runs (108 atoms): 257 to 540 s each on 16 vCPUs (AMD EPYC, Intel Xeon).", "melt and quench of the insulator on the channel with PET-MAD, 10 runs (288 atoms): 1,234 to 1,736 s each on 16 vCPUs (AMD EPYC).", "r²SCAN relaxation of the stack in our DFT code, 10 runs (384 atoms): 197 to 408 s each on 16 vCPUs (AMD EPYC, Intel Xeon)."]}